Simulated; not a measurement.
{"property": "migration barrier of a dopant or an impurity", "host": "C", "host_structure": "diamond-cubic", "guest": "Ar", "defect": "interstitial Ar", "charge": 0, "unpaired_electrons": 0, "choice_of_charge": "Only this charge was tried. It needn't be the stable one at a given Fermi level.", "definition": "The highest point of the lowest path that was found on which the guest can travel without end in at least one direction, counted from the defect's lowest form (a form is a relaxed local minimum), at a fixed charge and spin. As for diffusion in equilibrium, the path needn't pass through that form, though a guest that starts there has to get out of it first. The guest may take a host atom's site while that atom stays beside it (within 3.3 Å for the lowest form, unless the path has a lower one, and about 4.7 Å on the way, or 0.3 Å more in the larger cell). It leaves out the energy to form the defect, and any trapping at others.", "method": "Plane-wave PAW DFT in our DFT code, on the host's r²SCAN lattice, with the supercell fixed and all atoms free. Forms were relaxed from many starts and joined by climbing-image elastic bands, in r²SCAN at 420 eV, in 128 sites with one mean-value k-point. The search then went on from its low forms and hops in 432 sites with the Γ point. In all it took 81 relaxations and 86 bands in r²SCAN. r²SCAN's barrier is from single points on the deciding structures, at 520 eV with one mean-value k-point. This spin's search had no spin polarisation, but single points showed that the saddle that is highest as a closed shell is lower once opposite spins may part. So the path's hops were relaxed again with spin polarisation and no net moment (broken symmetry), from the highest down, until the one that sets the barrier had been. Each kept its ends fixed, and began from the triplet's moments with those on one side reversed. Such a state mixes the singlet with higher spins, and the barrier has no spin projection. The HSE06 runs that are listed aren't used. There is no zero-point, thermal, spin–orbit or added dispersion term.", "known_errors": "Against measured barriers of interstitials, r²SCAN missed 13 in covalent semiconductors, mostly silicon, by 0.11 eV on average (at worst 0.75 too low); 5 of H, Li and He in TiO₂, SnO₂ and In₂O₃ by 0.42 eV on average (at worst 1.15 too low); and 10 loosely measured ones, most in nitrides, by 0.43 eV on average (at worst 1.15 too low). HSE06 did about as well. None was of a halogen or in HfO₂, ZrO₂ or Al₂O₃, and a measured barrier can include trapping or be along a harder direction. The search can miss a lower form or path. A second one, with other random starts and twice the effort, moved 3 of 97 barriers by over 0.1 eV. VASP, on the same structures, came within 0.02 eV of 18 r²SCAN barriers of closed-shell defects in hosts with a gap, on average, and 0.11 at worst. None of those checks was of a broken-symmetry barrier, which needn't be nearer the truth than the closed shell's.", "doubts": ["Some of these results are doubtful; see the notes after them."], "migration_barrier_eV": {"r2SCAN": 2.44, "HSE06": null}, "r2SCAN_barrier_is_for_travel": "at least along [0 1 0], and perhaps in more directions, which were calculated only with closed shells", "why_null": {"HSE06": "HSE06 was run only as a closed shell, which in r²SCAN isn't the lowest electronic state at one or more of this path's saddles."}, "directions": null, "path": {"about": "Structures and energies here are r²SCAN's as relaxed, before the final single points, and energies count from form A. A letter stands for all of a form's copies by symmetry, and a hop may be taken either way. Up to five of the lowest forms are listed, with those on the path. Other atoms than those named may lie well off their sites. A hop with an expectation of S² was relaxed with spin polarisation, but for its ends, which keep the closed shell's structures, so that their energies are upper bounds. The forms and any other hops are closed shells. Apart from form A they may be too high for that reason, and so can't be ranked against the spin-polarised hops. The record's other entries that were calculated only with closed shells, such as its directions, are null.", "forms": {"A": {"r2SCAN_energy_eV": 0.0, "is": "Ar 0.8 Å from a site of C. Nearest to the guest are 1 C at 1.47 Å and 2 C at 1.69 Å."}, "B": {"r2SCAN_energy_eV": 0.86, "is": "Ar 0.8 Å from a site of C, with a displaced C atom 1.6 Å from it. Nearest to the guest are 2 C at 1.57 Å."}, "C": {"r2SCAN_energy_eV": 3.2, "is": "Ar between the sites. Nearest to the guest are 6 C at 1.63 to 2.03 Å."}}, "hops": [{"hop": 1, "between": ["A", "B"], "largest_moves": "Ar by 0.7 Å and C by 0.7 Å", "r2SCAN_energies_along_it_eV": [0.0, 0.91, 2.51, 1.43, 0.86], "is_the_highest": true, "its_moments_or_occupations_change_on_the_way": true, "expectation_of_S_squared_at_its_saddle": 0.86}], "a_sequence_of_hops_that_repeats": [1, 1], "at_the_highest_saddle": "Nearest to the guest are 2 C at 1.54 to 1.60 Å."}, "r2SCAN_as_relaxed_by_sites_in_the_supercell_eV": {"432": 2.51}, "structures": {"about": "The cells are the host's r²SCAN ones. The atoms are those within 4.5 Å of the guest, in Å from it, as r²SCAN relaxed them. The saddle needn't lie beside the lowest form.", "space_group": "Fd-3m (227)", "conventional_cell_ang": [[3.56, 0.0, 0.0], [0.0, 3.56, 0.0], [0.0, 0.0, 3.56]], "supercell_ang": [[0.0, 10.68, 10.68], [10.68, 0.0, 10.68], [10.68, 10.68, 0.0]], "lowest_form": ["Ar 0.00 0.00 0.00", "C -1.47 0.00 0.00", "C 0.33 1.17 -1.17", "C 0.33 -1.17 1.17", "C 1.08 0.08 -1.90", "C 1.08 -1.90 0.08", "C 1.08 1.90 -0.08", "C 1.08 -0.08 1.90", "C 1.92 -0.88 -0.88", "C 1.92 0.89 0.89", "C -1.91 -0.94 -0.94", "C -1.91 0.94 0.94", "C -0.82 -1.74 -1.74", "C -0.82 1.74 1.74", "C -0.79 -1.83 1.83", "C -0.79 1.83 -1.83", "C 2.80 0.00 0.00", "C 0.10 -0.85 -2.67", "C 0.10 -2.67 -0.85", "C 0.10 2.67 0.85", "C 0.10 0.85 2.67", "C -2.67 -0.01 -1.84", "C -2.67 -1.84 -0.01", "C -2.67 1.84 0.01", "C -2.67 0.01 1.84", "C -1.70 0.89 -2.68", "C -1.70 -2.68 0.89", "C -1.70 2.68 -0.89", "C -1.70 -0.89 2.68", "C 1.95 0.92 -2.75", "C 1.95 -2.75 0.92", "C 1.95 2.75 -0.92", "C 1.95 -0.92 2.75", "C -0.80 0.01 -3.56", "C -0.80 -3.56 0.01", "C -0.80 3.56 -0.01", "C -0.80 -0.01 3.56", "C 2.78 -1.78 -1.78", "C 2.78 1.78 1.78", "C -3.53 0.90 -0.90", "C -3.53 -0.90 0.91", "C 2.81 1.81 -1.81", "C 2.81 -1.81 1.81", "C 0.09 2.72 -2.72", "C 0.09 -2.72 2.72", "C 3.68 0.90 -0.90", "C 3.68 -0.90 0.90", "C 0.98 -1.77 -3.55", "C 0.98 -3.55 -1.77", "C 0.98 3.55 1.77", "C 0.98 1.77 3.55", "C -1.69 -2.66 -2.66", "C -1.69 2.66 2.66", "C 1.00 1.81 -3.60", "C 1.00 3.60 -1.81", "C 1.00 -3.60 1.81", "C 1.00 -1.81 3.60", "C 1.87 -2.66 -2.66", "C 1.87 2.66 2.66", "C -4.40 0.00 0.00"], "highest_saddle": ["Ar 0.00 0.00 0.00", "C -0.68 0.68 1.21", "C 0.98 -0.99 -0.79", "C -1.45 1.45 -0.49", "C 1.61 0.22 -1.41", "C -0.22 -1.61 -1.41", "C 0.53 1.32 1.66", "C -1.32 -0.53 1.66", "C 1.58 -1.58 0.45", "C -0.35 2.12 -1.26", "C -2.12 0.35 -1.26", "C 0.59 1.17 -2.17", "C -1.17 -0.59 -2.17", "C 1.41 2.07 0.55", "C -2.08 -1.41 0.55", "C 2.35 1.16 -0.37", "C -1.16 -2.35 -0.37", "C 2.35 -0.58 1.39", "C 0.58 -2.35 1.39", "C 1.46 0.33 2.36", "C -0.33 -1.46 2.36", "C 0.55 2.98 -0.35", "C -2.98 -0.55 -0.35", "C -0.30 0.30 -3.05", "C -2.18 2.18 0.54", "C 3.25 0.30 0.52", "C -0.30 -3.25 0.52", "C -0.34 2.21 2.45", "C -2.21 0.34 2.45", "C 0.57 -0.57 3.24", "C 2.47 -0.61 -2.26", "C 0.61 -2.47 -2.26", "C 2.45 -2.45 -0.40", "C -1.24 3.04 1.46", "C -3.04 1.24 1.46", "C -1.25 1.25 3.30", "C 1.51 -1.51 -3.11", "C 3.31 -1.51 -1.29", "C 1.51 -3.31 -1.29", "C -1.21 3.01 -2.17", "C -3.01 1.21 -2.17", "C -0.33 3.89 0.54", "C -3.89 0.33 0.54", "C 1.47 2.08 -3.04", "C -2.08 -1.47 -3.04", "C 0.59 -0.59 -3.95", "C 2.34 2.97 1.43", "C -2.97 -2.34 1.43", "C 3.24 2.08 -1.25", "C -2.08 -3.24 -1.25", "C -0.33 0.33 4.13", "C 2.36 1.20 3.22", "C -1.20 -2.36 3.22", "C 4.15 -0.59 -0.38", "C 0.59 -4.15 -0.38", "C 3.24 -1.47 2.30", "C 1.47 -3.24 2.30", "C -2.10 2.10 -3.04", "C -1.20 1.20 -3.93", "C 1.45 3.86 -1.24", "C -3.87 -1.45 -1.24", "C -3.05 3.05 -0.35", "C 2.35 2.97 -2.14", "C -2.97 -2.35 -2.14", "C 3.24 2.09 2.31", "C -2.09 -3.24 2.31"]}, "notes_on_the_results": {"doubts": ["The path was chosen, and its forms were relaxed, as closed shells. Only its highest hops were then relaxed with spin polarisation, so another path could be lower. One that wasn't relaxed again nearly tied with this one.", "At the saddle of hop 1 the triplet is lower still, by 0.04 eV, so the defect may change its spin there."]}, "warnings_in_any_run_including_those_set_aside": {"cutoff_below_recommended": "The cutoff of 420 eV is below the recommended 510 eV.", "neb_end_point": "The last end point is at least 0.845 eV higher than another geometry on the same side of the energy maximum, so the barrier from this end point is underestimated.", "lost_moment": "An atom or the cell lost its initial magnetic moment.", "neb_electronic_states": "The barrier may be based on energies from two different electronic states."}, "run_times": ["a first look at one charge, with several r²SCAN relaxations side by side, in our DFT code (129 atoms): 54 s on 16 vCPUs (AMD EPYC).", "a stretch of the search, which is many r²SCAN relaxations and elastic bands, in our DFT code, 3 runs (129 to 433 atoms): 4,289 to 6,241 s each on 16 vCPUs (AMD EPYC).", "r²SCAN single point, in our DFT code, 2 runs (129 atoms): 10 to 14 s each on 16 vCPUs (AMD EPYC).", "r²SCAN single point, at the higher cutoff and on the finer mesh, in our DFT code, 3 runs (433 atoms): 41 to 58 s each on 16 vCPUs (AMD EPYC).", "relaxations in r²SCAN and then in HSE06, in our DFT code (129 atoms): 74 s on 16 vCPUs (AMD EPYC).", "elastic bands in r²SCAN and then in HSE06, with their ends' relaxations, in our DFT code, 2 runs (129 atoms): 527 to 751 s each on 16 vCPUs (AMD EPYC).", "HSE06 single point, in our DFT code (129 atoms): 46 s on 16 vCPUs (AMD EPYC).", "r²SCAN single points that test a closed shell against spin-polarised states, in our DFT code (433 atoms): 266 s on 16 vCPUs (AMD EPYC).", "r²SCAN elastic band with opposite spins free to part, with its single points, in our DFT code (433 atoms): 1,208 s on 16 vCPUs (Intel Xeon).", "r²SCAN and HSE06 single points that test a closed shell against spin-polarised states, in our DFT code, 2 runs (129 atoms): 196 to 209 s each on 16 vCPUs (AMD EPYC)."]}